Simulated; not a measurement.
{"material": "amorphous Nb₅₀Ti₅₀ oxide", "nominal_atomic_percent": {"Nb": 15.38, "O": 69.23, "Ti": 15.38}, "how_its_cells_were_made": "The learned potential PET-MAD-S 1.6 cooled 6 melts of about 104 atoms (starting temperature 3200 to 3800 K) at 69 to 83 K/ps, with its pressure corrected to DFT's, to 45% of their starting temperature, and then to 300 K in a few ps. VASP, in r²SCAN+rVV10 without spin, then relaxed each glass's atoms and volume at 0 K. Springs kept the hot anions from pairing. So fast a quench leaves more disorder than a real glass has, and the composition may really crystallise or unmix.", "cell": "Number 6 of 6. One cell's values scatter about the glass's.", "atoms_in_the_cell": {"Nb": 16, "O": 72, "Ti": 16}, "structure": {"method": "A learned potential's quench, last relaxed in r²SCAN+rVV10 by our DFT code.", "cubic_cell_side_angstrom": 10.877, "positions_angstrom": {"Nb": [[1.47, 5.8, 1.62], [0.1, 8.52, 5.33], [4.58, 5.21, 3.95], [6.3, 0.4, 6.67], [0.3, 10.03, 8.24], [6.88, 8.16, 0.24], [10.04, 0.46, 0.59], [9.02, 6.0, 10.22], [1.42, 6.69, 8.71], [0.74, 3.28, 9.56], [6.66, 1.2, 10.06], [0.5, 2.23, 6.4], [8.49, 3.67, 8.17], [7.96, 5.16, 2.2], [1.89, 10.71, 2.93], [10.73, 3.0, 3.45]], "O": [[1.35, 4.14, 0.64], [0.04, 1.97, 10.81], [0.89, 4.87, 3.17], [3.26, 0.81, 1.48], [9.29, 4.12, 3.17], [7.35, 7.06, 6.61], [1.01, 10.43, 0.99], [8.18, 0.85, 0.36], [3.5, 9.03, 0.09], [4.88, 5.71, 7.52], [0.94, 8.56, 9.62], [3.83, 3.31, 3.67], [4.64, 0.75, 9.94], [5.8, 4.67, 5.15], [6.36, 9.93, 10.86], [0.42, 3.92, 5.31], [6.77, 9.91, 5.75], [0.69, 10.12, 4.17], [9.8, 4.17, 9.84], [8.43, 4.31, 6.14], [0.67, 7.47, 1.39], [5.95, 1.26, 1.23], [2.97, 5.37, 5.01], [8.49, 7.89, 10.21], [5.39, 1.88, 5.58], [4.28, 0.17, 7.28], [7.83, 6.15, 3.81], [10.36, 8.68, 7.24], [2.51, 2.29, 10.25], [7.79, 1.65, 6.34], [5.77, 7.74, 9.29], [5.06, 9.63, 2.36], [1.67, 4.82, 8.96], [4.84, 7.16, 3.91], [3.15, 6.17, 2.28], [6.77, 0.13, 8.52], [2.2, 10.56, 8.63], [3.99, 2.86, 8.02], [7.5, 8.2, 2.01], [5.83, 5.05, 2.38], [10.73, 0.5, 7.02], [1.34, 1.97, 2.64], [6.55, 3.52, 7.53], [2.26, 2.06, 5.84], [10.46, 6.52, 9.09], [9.32, 8.87, 4.53], [10.09, 10.56, 9.69], [4.11, 3.54, 1.15], [7.51, 0.14, 3.18], [9.58, 1.77, 2.22], [10.36, 1.75, 4.78], [3.31, 0.34, 4.04], [1.76, 9.29, 6.43], [9.59, 9.91, 1.86], [7.8, 5.3, 8.87], [1.22, 7.41, 4.33], [7.45, 3.52, 1.28], [7.21, 5.92, 0.43], [5.93, 3.07, 10.04], [2.37, 6.65, 10.63], [1.42, 6.46, 6.88], [3.16, 7.81, 8.55], [10.38, 3.29, 7.73], [8.13, 2.18, 9.13], [9.56, 5.75, 1.17], [5.13, 7.35, 0.92], [10.14, 6.57, 5.55], [4.67, 8.45, 6.58], [7.2, 2.74, 3.75], [4.77, 5.33, 10.1], [2.54, 8.99, 2.5], [1.48, 2.1, 8.21]], "Ti": [[8.37, 9.46, 3.06], [2.63, 2.58, 1.15], [4.75, 10.74, 0.95], [4.23, 8.02, 2.48], [3.74, 1.95, 4.78], [6.98, 3.08, 5.5], [3.29, 9.37, 7.33], [3.31, 1.28, 8.71], [8.41, 6.09, 5.53], [5.63, 4.35, 0.57], [5.74, 7.27, 7.43], [1.22, 5.69, 5.14], [7.62, 1.73, 2.28], [5.13, 4.15, 8.49], [4.1, 7.26, 10.17], [1.67, 8.75, 0.43]]}}, "density": {"method": "The volume that VASP's r²SCAN+rVV10 gave after the learned potential's quench.", "known_error": "It was 4% from the measured density (root mean square) in 45 oxide glasses and dense films.", "g_per_cm3": 4.39}, "thermal_conductivity": {"method": "Calculated by the harmonic theory of Allen and Feldman, in r²SCAN+rVV10 without spin, by our plane-wave PAW DFT code. That relaxed the cell's atoms again at its volume, to 0.003 eV/Å, and found its force constants by perturbation theory, at 500 eV and Γ. They were interpolated to 4×4×4 wavevectors, with the long-ranged forces of the Born charges. A mode's diffusivity sums its couplings to the others by the heat flux, and we gave that sum's delta function a Gaussian's standard deviation of 1.1 meV, which is four spacings of the lower half of the modes. The modes have Bose–Einstein statistics, and the structure is frozen at every temperature. Anharmonicity, the long free paths of sound waves, any electrons' heat and a film's interfaces are left out.", "known_error": "It usually reads low, and it failed its check on films. For about 55 bulk oxide glasses at room temperature, it gave a median 0.8 of the measured value, and 0.65 to 1.1 for eight in ten. About a quarter of those were measured as diffusivities, which we multiplied by our own heat capacities. For 19 oxide and nitride films the median was 0.8 too, but that range was 0.5 to 1.6, and it predicted the changes between one laboratory's films no better than assuming none. In–Zn and In–Ga–Zn oxides read 0.45 to 0.75, and no oxide of Hf or Zr could be checked. Other temperatures are nearly unchecked, and the cold values can be much lower still, as Si₃N₄'s was at 100 K.", "at_300_k_w_per_m_k": 0.997, "along_x_y_and_z_at_300_k_w_per_m_k": [0.977, 1.01, 1.0], "by_temperature_w_per_m_k": {"100 K": 0.471, "150 K": 0.672, "200 K": 0.817, "250 K": 0.921, "300 K": 0.997, "400 K": 1.09, "500 K": 1.15, "600 K": 1.19}}, "dielectric_response": {"method": "Perturbation theory in r²SCAN+rVV10 by our DFT code, on a shifted 2×2×2 mesh, with the ions' part from the harmonic modes at Γ. One soft mode can dominate that part in a cell.", "known_error": "These weren't themselves checked against measurements. In 356 oxide cells both constants were a median 2% above those of a method in VASP, whose static constant erred by about 25% against measured oxides. That one was 1.6 to 1.8 times too high for five of nine films with much La or Zr, and only 0.4 to 0.6 of the four highest measured constants, those of Nb₂O₅, SrTa₂O₆, LaLuO₃ and a bismuth borate.", "electronic_dielectric_constant": 5.29, "static_dielectric_constant": 32.4, "mean_born_charges_e": {"Nb": 6.62, "O": -2.65, "Ti": 5.31}}, "run_times": ["r²SCAN+rVV10 relaxation, perturbation theory with a field and Allen–Feldman sums in our DFT code (104 atoms): 580 s on 16 vCPUs (AMD EPYC)."]}